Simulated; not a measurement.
{"formula": "Ag2VO3F", "space_group": "P2_1/c", "property": "refractive index and optical absorption", "method": {"name": "r²SCAN by independent particles, moved to HSE06's gap, without excitons, local fields, phonons or spin–orbit coupling", "program": "dft", "known_error": "In our tests on 54 crystals with direct gaps over 1.2 eV, it missed the refractive index measured below the gap by 3% on average, while Abbe numbers were about a quarter too high, and absorption near the edge was often only half the measured."}, "notes": ["The onsets share the error of HSE06's gap. In our tests on 25 oxides of early transition metals to which it gave 2 to 4 eV, HSE06 missed the measured gap, mostly an edge of absorption, by 0.4 eV on average, and was usually too wide.", "Coordinates of k are in the reciprocal axes of the conventional cell.", "The remaining notes are on the crystal's structure and ground state.", "r²SCAN puts Cu's and Ag's filled d levels too high, so such a compound's gap is typically 0.8 to 1.5 eV too narrow, and can close."], "structure": {"cell": {"a": 5.614, "b": 10.415, "c": 13.689, "beta": 114.56}, "sites": [["Ag", "4e", 0.0808, 0.2456, 0.2741], ["Ag", "4e", 0.1647, 0.5259, 0.4092], ["Ag", "4e", 0.1768, 0.5486, 0.9343], ["Ag", "4e", 0.2622, 0.6991, 0.5859], ["V", "4e", 0.3878, 0.235, 0.0858], ["V", "4e", 0.4321, 0.5167, 0.2144], ["O", "4e", 0.1743, 0.1705, 0.9676], ["O", "4e", 0.1564, 0.6027, 0.1653], ["O", "4e", 0.3008, 0.107, 0.5948], ["O", "4e", 0.298, 0.7238, 0.4037], ["O", "4e", 0.3586, 0.1496, 0.1895], ["O", "4e", 0.3916, 0.0785, 0.8052], ["F", "4e", 0.2125, 0.5606, 0.7539], ["F", "4e", 0.4571, 0.1115, 0.3958]], "relaxed_in": "r²SCAN", "starting_structure": "a measured one from the Crystallography Open Database"}, "values": {"refractive_index_at_long_wavelengths": 2.27, "electronic_permittivity": 5.16, "refractive_index_at_589_nm": 2.41, "refractive_index_at_589_nm_by_polarisation": {"at 7° from c": 2.35, "along b": 2.44, "nearly perpendicular to the bc plane": 2.44}, "birefringence_at_long_wavelengths": 0.069, "birefringence_at_589_nm": 0.092, "abbe_number": 10, "onset_of_direct_absorption_at_1_per_μm_eV": 3.1, "onset_above_band_gap_eV": 0.17, "onset_of_direct_absorption_at_10_per_μm_eV": 3.33, "direct_absorption_at_589_nm_per_μm": 0, "efficiency_of_an_ideal_solar_cell_0.5_μm_thick_by_direct_absorption_percent": 3.8}, "ground_state": {"method": "r²SCAN", "program": "dft", "energy_above_hull_meV_per_atom": 0, "magnetic_order": "none"}, "notes_on_the_results": {"notes": ["Every transition is moved up by 1.16 eV, which makes the least direct gap 2.94 eV, as in HSE06. That is also its band gap.", "The transition across r²SCAN's least direct gap, at the zone-boundary point k = (0.5, 0, −1), is forbidden or nearly so: its Kane energy 2|p|²/m is under 0.01 eV. The first transition at that point whose mean Kane energy is 1 eV or more lies 2.83 eV higher.", "Some polarisation reaches 1 per μm at 3.00 eV, and at 3.23 eV all of them do, a spread of 0.23 eV. The first polarisation lies along b and the last at 54° from c, 90° apart.", "Up to 10 eV, the mean ε₂, smoothed by 0.1 eV, has peaks of 5.4 at 4.2 eV and 4.6 at 6.6 eV.", "Sunlight (AM1.5G) offers 2.2 mA/cm² above the band gap of 2.94 eV, of which a film 500 nm thick on a mirror, with no reflection at its front, absorbs 1.6. With only the radiative loss of a perfect absorber with that gap, a film's efficiency would be 3.8%."]}, "run_times": {"this_property": ["HSE06 single point with band energies (56 atoms, 16 k-points, bands at 4 k-points): 82 s on 32 vCPUs (AMD EPYC).", "r²SCAN single point with independent-particle optics (56 atoms, 30 k-points, 503 bands, k·p interpolation between the k-points): 2.5 min on 16 vCPUs (AMD EPYC).", "r²SCAN single point with independent-particle optics (56 atoms, 30 k-points, 1 k-point for the optics, 118 empty bands): 64 s on 16 vCPUs (AMD EPYC).", "Together these used 1.7 vCPU-hours."]}}